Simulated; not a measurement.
{"title": "H* + H* → H₂(g), at the two atoms of one dimer (Si–H and Si–H) on H-covered Si(001)-2×1, with one Sb atom in the nearest like top site that isn't bonded to the site", "sort": "recombinative desorption", "process": "epitaxy on Si from the vapour, or its doping, pretreatment or contamination", "equation": "H* + H* → H₂(g)", "surface": "H-covered Si(001)-2×1, with one Sb atom in the nearest like top site that isn't bonded to the site: rows of dimers, eight to a cell. Each dangling bond bears H, except on Sb. The site is the two atoms of one dimer (Si and Si), which each bear H. In the equation, * marks a group on the surface.", "series": [{"series": "recombinative desorption, as a guest atom changes (reaction: H* + H* → H₂(g); crystal: Si; face: (001)-2×1; cover of the other sites: H; at the two atoms of one dimer (Si–H and Si–H))", "what_changes": "a guest atom", "here": "with one Sb atom in the nearest like top site that isn't bonded to the site"}, {"series": "recombinative desorption, as the cover of the other sites changes (reaction: H* + H* → H₂(g); crystal: Si; face: (001)-2×1; a guest atom: with one Sb atom in the nearest like top site that isn't bonded to the site; at the two atoms of one dimer (Si–H and Si–H))", "what_changes": "the cover of the other sites", "here": "H"}, {"series": "recombinative desorption, as the reaction changes (crystal: Si; face: (001)-2×1; cover of the other sites: H; site: the two atoms of one dimer; a guest atom: with one Sb atom in the nearest like top site that isn't bonded to the site)", "what_changes": "the reaction", "here": "H* + H* → H₂(g), at the two atoms of one dimer (Si–H and Si–H)"}, {"series": "recombinative desorption, as the site changes (reaction: H* + H* → H₂(g); crystal: Si; face: (001)-2×1; cover of the other sites: H; a guest atom: with one Sb atom in the nearest like top site that isn't bonded to the site)", "what_changes": "the site", "here": "at the two atoms of one dimer (Si–H and Si–H)"}], "method": {"slab": "The slab has 7 atomic layers, and was built at the bulk's r²SCAN+rVV10 lattice constants. Its lowest two layers are held, as is the underside's ending of H. The top's reconstruction and cover were chosen, and weren't tested against others. For this record DFT relaxed all but the 64 held atoms of the slab's 159 (Si₁₁₁SbH₄₇), in a periodic cell of 15.37 by 15.37 Å at 90° (2.36 nm²) that is 25 Å high.", "dft": "Plane-wave PAW DFT in our DFT code, with a cutoff of 510 eV (around which the plane waves fade out), the single k-point (0.25, 0.25), Gaussian smearing of 0.02 eV and a dipole correction. Each gas is one molecule in a box, at the same cutoff. Structures were converged on r²SCAN+rVV10's own forces, to 0.03 eV/Å unless a doubt says otherwise, by our optimiser, in which a learned potential only chooses the next point. Each energy is then a single point with a search for lower electronic states, magnetic ones included. The values in HSE06-D3(BJ), rev-vdW-DF2 and RPBE are such single points on r²SCAN+rVV10's structures, and not those methods' own minima or saddles. RPBE has no dispersion term, so can put a state that dispersion binds, as it does a large adsorbed molecule, far too high.", "search": "Paths were searched with the potential PET-MAD (PET-MAD-S 1.6, learned from r²SCAN without spin), with D3(BJ) added. From 3 choices of reacting atoms it relaxed 96 poses with the bonds half made, tried to climb from 3 of them to saddles, and drove the bonds from 10 other starts, and found 13 paths, repeats included. 3 of the lowest paths were then tried in DFT. The record gives one that runs downhill from the gas if there is one, and otherwise the lowest, preferring those without side reactions. Each saddle has a negative curvature in DFT, and was followed down on both sides. A lower path, or another reaction altogether, may exist.", "zero_point_terms": "They are harmonic, from the vibrations of 8 atoms at and around the reacting bonds, with all the others held. Each is for r²SCAN+rVV10's own states, and needn't suit a method whose value is between others."}, "known_errors": ["This sort of step missed our check against measurements. Against 6 measured barriers to the desorption of H₂ from Si, Ge and diamond, and of HCl and HBr from Ge, with zero-point terms added and the lowest of our mechanisms for each, r²SCAN+rVV10 was off by 0.33 eV on average (15% of their mean size), and too high in 4. On the same structures the error was 0.34 eV (15%) in HSE06-D3(BJ), 0.43 eV (19%) in rev-vdW-DF2, 0.49 eV (21%) in RPBE. Of 8 differences over 0.3 eV between those cases, r²SCAN+rVV10 had the right sign in 8, and was off by 0.63 eV (39%) on average. Most of the references rest on desorption peaks with an assumed prefactor, and are uncertain by about 15%. The largest misses, on diamond, are each for one mechanism. ", "In 94 random steps of this kind, a second search with two to four times the tries found a path more than 0.1 eV lower, or one with no barrier, in 6, where barriers averaged 1.0 eV. Six slower ones hadn't ended, and neither search can find a mechanism that wasn't among its routes.", "On our structures, mostly of non-metals, VASP's single points repeated 133 of r²SCAN+rVV10's barriers to 0.008 eV on average (1% of their mean size), and 159 reaction energies to 0.012 eV (1%). A finer k-mesh moved such values by under 0.01 eV on average (under 1%), and by 0.17 eV at most.", "Energies are electronic ones, extrapolated to no smearing, with no zero-point, thermal or entropy terms and no spin–orbit coupling. They hold for this slab and coverage, and the slab's size wasn't varied for this case."], "reacting_bonds": {"site_and_mechanism": "the two groups join and leave", "bonds_to_form": ["H158–H159"], "bonds_to_break": ["Si11–H158", "Si12–H159"], "pairs_that_the_search_drew_together": ["Si11–H159"]}, "outcome": "One saddle was found on the path.", "values": [{"quantity": "barrier", "definition": "The energy of the saddle less that of the surface before the step.", "eV": {"r²SCAN+rVV10": 2.68, "HSE06-D3(BJ)": 2.64, "rev-vdW-DF2": 2.51, "RPBE": 2.53}, "agreement": "The slab's 3 methods with dispersion span 0.17 eV, or 6% of r²SCAN+rVV10's value.", "zero_point_term_to_add_eV": {"r²SCAN+rVV10": -0.1}}, {"quantity": "reverse barrier", "definition": "The energy of the saddle less that of the path's end.", "eV": {"r²SCAN+rVV10": 0.51, "HSE06-D3(BJ)": 0.53, "rev-vdW-DF2": 0.61, "RPBE": 0.67}, "agreement": "The slab's 3 methods with dispersion span 0.10 eV, or 20% of r²SCAN+rVV10's value.", "zero_point_term_to_add_eV": {"r²SCAN+rVV10": 0.01}}, {"quantity": "reaction energy", "definition": "The energy of the products apart less that of the surface before the step. It's negative where the step releases energy. The surface after is the lowest of 3 relaxed forms.", "eV": {"r²SCAN+rVV10": 2.22, "HSE06-D3(BJ)": 2.2, "rev-vdW-DF2": 1.96, "RPBE": 1.83}, "agreement": "The slab's 3 methods with dispersion agree on the sign, and span 0.26 eV, or 12% of r²SCAN+rVV10's value. RPBE, without dispersion, has the same sign as r²SCAN+rVV10.", "zero_point_term_to_add_eV": {"r²SCAN+rVV10": -0.16}}, {"quantity": "reaction energy before anything leaves", "definition": "The energy of the path's end less that of the surface before the step.", "eV": {"r²SCAN+rVV10": 2.17, "HSE06-D3(BJ)": 2.11, "rev-vdW-DF2": 1.9, "RPBE": 1.85}, "agreement": "The slab's 3 methods with dispersion agree on the sign, and span 0.27 eV, or 12% of r²SCAN+rVV10's value. RPBE, without dispersion, has the same sign as r²SCAN+rVV10.", "zero_point_term_to_add_eV": {"r²SCAN+rVV10": -0.11}}, {"quantity": "desorption energy of what leaves", "definition": "The energy of the products apart less that of the path's end. It includes the surface's relaxation afterwards, and no barrier to it was searched for.", "eV": {"r²SCAN+rVV10": 0.05, "HSE06-D3(BJ)": 0.09, "rev-vdW-DF2": 0.06, "RPBE": -0.02}, "agreement": "The slab's 3 methods with dispersion agree on the sign, and span 0.04 eV.", "zero_point_term_to_add_eV": {"r²SCAN+rVV10": -0.05}}], "rate_constants": {"about": "log₁₀ of rates in s⁻¹ over one saddle at one site, by harmonic transition-state theory. Each takes its method's energies, and r²SCAN+rVV10's quantum vibrations of the atoms that the zero-point terms cover, with those under 50 cm⁻¹ raised to that. The spread is that of the methods with dispersion. It isn't the whole error, since tunnelling, other paths, anharmonic motion and the other atoms' entropy are left out. None is given where a barrier is too low for the theory, or from a molecule that the method binds by under 3kT. They haven't been checked against measurements, and aren't rates of growth or etching.", "tables": [{"of": "From the surface before the step over the saddle.", "rates": [{"celsius": 400, "log10_per_second": {"r²SCAN+rVV10": -6.2, "HSE06-D3(BJ)": -5.9, "rev-vdW-DF2": -4.9, "RPBE": -5.0}, "spread_in_decades": 1.3}, {"celsius": 600, "log10_per_second": {"r²SCAN+rVV10": -1.7, "HSE06-D3(BJ)": -1.4, "rev-vdW-DF2": -0.7, "RPBE": -0.8}, "spread_in_decades": 1.0}, {"celsius": 800, "log10_per_second": {"r²SCAN+rVV10": 1.2, "HSE06-D3(BJ)": 1.3, "rev-vdW-DF2": 2.0, "RPBE": 1.9}, "spread_in_decades": 0.8}, {"celsius": 1000, "log10_per_second": {"r²SCAN+rVV10": 3.1, "HSE06-D3(BJ)": 3.3, "rev-vdW-DF2": 3.8, "RPBE": 3.7}, "spread_in_decades": 0.7}]}]}, "notes": ["HSE06-D3(BJ)'s values are less sure, since the program warned of the path's end and the surface after the step (dispersion reference change)."], "states": {"about": "All of these are r²SCAN+rVV10's, unless a key names another method. An atom's number is its place in the cell, and a bonded neighbour is any atom within about 1.3 times the sum of the covalent radii, which at a saddle can be a mere contact. Energies count from the surface before the step, with any arriving gas far away. An imaginary wavenumber is from DFT's curvature along a direction that the optimiser's model gave, so its size is a lower limit. Stiff vibrations are the harmonic ones above 1300 cm⁻¹, of the atoms around the reacting bonds alone. Bader's charges are left out where their basins were doubtful, and on a slab with covalent bonds between like atoms, where their signs can mislead. Löwdin's are on another scale, and are too positive by the electrons that their orbitals miss, as their mean shows. A slab's gap and edges are those of the whole thin slab at its k-points, surface states and underside included, so they aren't the material's own. Those points omit Γ, so they can overstate even the slab's gap, and serve only to compare states. Where a molecule has no bound empty level, its LUMO is a state of its box. The dipole is the whole cell's, and is positive where its positive end is on top.", "in_order": [{"state": "the surface before the step", "is": "a minimum", "energy_eV": 0.0, "lengths_Å": {"H158–H159": 3.48, "Si11–H158": 1.49, "Si12–H159": 1.49, "Si11–H159": 3.26}, "stiff_vibrations_per_cm": [2153, 2160], "bonded_neighbours_Å": {"Si11": "H158 1.49, Si27 2.35, Si23 2.35, Si12 2.41", "Si12": "H159 1.49, Si28 2.36, Si24 2.36, Si11 2.41", "H158": "Si11 1.49", "H159": "Si12 1.49"}, "loewdin_charges_e": {"Si11": 0.15, "Si12": 0.15, "H158": -0.04, "H159": -0.04, "mean of all atoms": 0.04}, "gap_eV": {"r²SCAN+rVV10": 1.99, "HSE06-D3(BJ)": 2.44}, "band_edges_from_the_vacuum_eV": {"r²SCAN+rVV10": {"highest_filled": -5.39, "lowest_empty": -3.41}, "HSE06-D3(BJ)": {"highest_filled": -5.64, "lowest_empty": -3.2}}, "dipole_e_Å": 0.18}, {"state": "the path's start", "is": "a minimum", "energy_eV": 0.0, "lengths_Å": {"H158–H159": 3.48, "Si11–H158": 1.49, "Si12–H159": 1.49, "Si11–H159": 3.26}}, {"state": "the saddle", "is": "a saddle", "energy_eV": 2.68, "lengths_Å": {"H158–H159": 0.97, "Si11–H158": 1.68, "Si12–H159": 2.11, "Si11–H159": 1.72}, "angles_deg": {"Si11–H158–H159": 76, "Si12–H159–H158": 149}, "imaginary_wavenumber_per_cm": 858, "stiff_vibrations_per_cm": [1456, 1857], "bonded_neighbours_Å": {"Si11": "H158 1.68, H159 1.72, Si27 2.33, Si23 2.34, Si12 2.42", "Si12": "Si28 2.38, Si24 2.39, Si11 2.42", "H158": "H159 0.97, Si11 1.68", "H159": "H158 0.97, Si11 1.72"}, "loewdin_charges_e": {"Si11": 0.26, "Si12": -0.22, "H158": 0.05, "H159": 0.15, "mean of all atoms": 0.04}, "gap_eV": {"r²SCAN+rVV10": 1.68, "HSE06-D3(BJ)": 2.08}, "dipole_e_Å": 0.2}, {"state": "the path's end", "is": "a minimum", "energy_eV": 2.17, "lengths_Å": {"H158–H159": 0.74, "Si11–H158": 3.19, "Si12–H159": 4.01, "Si11–H159": 3.07}, "stiff_vibrations_per_cm": [4378], "bonded_neighbours_Å": {"Si11": "Si12 2.31, Si27 2.32, Si23 2.32", "Si12": "Si11 2.31, Si24 2.38, Si28 2.38", "H158": "H159 0.74", "H159": "H158 0.74"}, "loewdin_charges_e": {"Si11": 0.23, "Si12": -0.15, "H158": 0.04, "H159": 0.04, "mean of all atoms": 0.04}, "gap_eV": {"r²SCAN+rVV10": 1.23, "HSE06-D3(BJ)": 1.62}, "dipole_e_Å": 0.14}, {"state": "the surface after the step", "is": "a minimum", "bonded_neighbours_Å": {"Si11": "Si12 2.30, Si27 2.32, Si23 2.32", "Si12": "Si11 2.30, Si24 2.38, Si28 2.38"}, "loewdin_charges_e": {"Si11": 0.22, "Si12": -0.14, "mean of all atoms": 0.04}, "gap_eV": {"r²SCAN+rVV10": 1.17, "HSE06-D3(BJ)": 1.55}, "band_edges_from_the_vacuum_eV": {"r²SCAN+rVV10": {"highest_filled": -5.16, "lowest_empty": -3.99}, "HSE06-D3(BJ)": {"highest_filled": -5.34, "lowest_empty": -3.79}}, "dipole_e_Å": 0.12}, {"state": "the leaving gas", "is": "a molecule of H₂", "lengths_Å": {"H158–H159": 0.74}, "stiff_vibrations_per_cm": [4428], "bonded_neighbours_Å": {"H158": "H159 0.74", "H159": "H158 0.74"}, "loewdin_charges_e": {"H158": 0.04, "H159": 0.04, "mean of all atoms": 0.04}, "homo_lumo_gap_eV": {"r²SCAN+rVV10": 10.91, "HSE06-D3(BJ)": 11.49}}]}, "structures": {"about": "Positions in Å of the reacting groups and the atoms that hold them, with the vacuum along +z. The slab is periodic in its plane, so two bonded atoms may be printed a cell apart. The minima and saddles are r²SCAN+rVV10's.", "the path's start": "Si11 8.40 7.70 14.97; Si12 10.80 7.69 14.99; Si23 7.80 5.78 13.75; Si24 11.42 5.77 13.77; Si27 7.79 9.62 13.76; Si28 11.42 9.61 13.77; H158 7.86 7.69 16.37; H159 11.33 7.69 16.38", "the saddle": "Si11 8.60 7.70 14.64; Si12 10.95 7.69 15.21; Si23 7.80 5.71 13.72; Si24 11.41 5.82 13.80; Si27 7.79 9.69 13.73; Si28 11.41 9.56 13.80; H158 8.16 7.68 16.27; H159 9.13 7.68 16.28", "the path's end": "Si11 8.75 7.71 14.52; Si12 10.96 7.69 15.21; Si23 7.80 5.74 13.74; Si24 11.41 5.82 13.80; Si27 7.78 9.67 13.76; Si28 11.41 9.56 13.80; H158 6.88 7.31 17.07; H159 7.57 7.32 17.34"}, "run_times": ["relaxations with the learned potential PET-MAD and D3(BJ) (159 atoms): 52 s on 8 vCPUs (AMD EPYC).", "search for the step's paths with the learned potential PET-MAD and D3(BJ) (159 atoms): 1,056 s on 16 vCPUs (AMD EPYC).", "r²SCAN+rVV10 relaxation in our DFT code, with the learned potential PET-MAD choosing the steps, 4 runs (157 to 159 atoms): 63 to 97 s each on 16 vCPUs (AMD EPYC).", "r²SCAN+rVV10 single point in our DFT code, with a search for lower electronic states, 8 runs (157 to 159 atoms): 156 to 375 s each on 16 vCPUs (AMD EPYC).", "r²SCAN+rVV10 search for saddles and their ends in our DFT code, with the learned potential PET-MAD choosing the steps (159 atoms): 2,692 s on 16 vCPUs (AMD EPYC).", "r²SCAN+rVV10 relaxation of a molecule in our DFT code, with the learned potential PET-MAD choosing the steps (2 atoms): 22 s on 8 vCPUs (Intel Xeon).", "r²SCAN+rVV10 single point of a molecule in our DFT code, with a search for lower electronic states (2 atoms): 21 s on 8 vCPUs (Intel Xeon).", "rev-vdW-DF2 single point of a molecule in our DFT code, with a search for lower electronic states (2 atoms): 14 s on 8 vCPUs (Intel Xeon).", "RPBE single point of a molecule in our DFT code, with a search for lower electronic states (2 atoms): 6 s on 8 vCPUs (AMD EPYC).", "HSE06-D3(BJ) single point of a molecule in our DFT code, with a search for lower electronic states (2 atoms): 13 s on 8 vCPUs (Intel Xeon).", "rev-vdW-DF2 single point in our DFT code, with a search for lower electronic states (159 atoms): 80 s on 16 vCPUs (AMD EPYC).", "RPBE single point in our DFT code, with a search for lower electronic states (159 atoms): 66 s on 16 vCPUs (AMD EPYC).", "HSE06-D3(BJ) single point in our DFT code, with a search for lower electronic states (159 atoms): 20 s on one H200.", "rev-vdW-DF2 single points on 3 structures in our DFT code, with a search for lower electronic states (159 atoms): 307 s on 16 vCPUs (Intel Xeon).", "RPBE single points on 3 structures in our DFT code, with a search for lower electronic states (159 atoms): 187 s on 16 vCPUs (Intel Xeon).", "HSE06-D3(BJ) single points on 3 structures in our DFT code, with a search for lower electronic states (159 atoms): 75 s on one H200.", "r²SCAN+rVV10 force constants by finite differences in our DFT code, 4 runs (157 to 159 atoms): 588 to 632 s each on 16 vCPUs (AMD EPYC, Intel Xeon).", "r²SCAN+rVV10 force constants by finite differences in our DFT code (2 atoms): 20 s on 8 vCPUs (AMD EPYC)."]}